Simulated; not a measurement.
{"fragment": "SiHI2", "formula": "SiHI2", "covered_by": "Si*, 3 in the cell, or 2.6 a nm²", "face": "NiSi(111)", "about": "Part of a network of reactions for the thermal atomic layer deposition of NiSi on itself. The slab was cut from the crystal at rev-vdW-DF2's lattice (a = 5.156, b = 3.364, c = 5.600 Å), and is 8.2 Å thick, with its lowest 57% of atoms held and Ni and Si outermost. In rev-vdW-DF2 it had the lowest surface energy, by only 1 to 3%, of 39 endings of 9 low-index faces that aren't polar, each in its smallest cell, at chemical potentials midway between those of the film's equilibria with its two neighbouring solids. In rev-vdW-DF2's tests of this slab with Cl, CO and an adatom, a finer k-mesh than the energies' moved an energy of adsorption by up to 0.01 eV (0.8%), a wider cell (where the site was the same) by 0.009 eV (0.7%), and more held layers by 0.03 eV (2.3%), where the percentages are of those energies' mean size.", "method": "Plane-wave PAW DFT in our DFT code. rev-vdW-DF2 made the structures and vibrations, from starts that learned potentials proposed, and r²SCAN+rVV10, optB88-vdW and RPBE are single points on those structures. optB88-vdW is close kin to rev-vdW-DF2, so their agreement shows little. RPBE has no dispersion, so it binds large fragments too weakly, to the slab and to each other. A star marks what is adsorbed. Energies are electronic, with no zero-point energy unless they say so. PET-MAD ran with D3 dispersion. The slab is Ni42Si48, with its lowest 51 atoms held, in a cell of 1.16 nm² by 25 Å, with a dipole correction. Its k-mesh is 2×2 shifted for structures and 3×3 shifted for energies, which are extrapolated from a Gaussian smearing of 0.2 eV. Each energy had a search for lower electronic states. rev-vdW-DF2's also tested for a magnet, and the other methods have spin only where it found one. In a bond or a structure the slab's atoms are marked (s) and the layer's (l), and z is from the slab's highest atom under the layer alone. Atoms count as bonded within 1.22 times the sum of their covalent radii plus 0.1 Å, and hollows of different stacking aren't told apart. Wavenumbers are with the slab held still, so by the reduced mass the stretch of a bond to one of its atoms is too low, by up to about half where that atom is much the lighter. The layer is held still too, so the stretch of a heavy atom's bond to one of its light atoms can be several times too low. The layer serves as the surface. Its atoms stay near their places in the lowest arrangement found in which all touch the slab, and none of the slab's moves by over about 1.8 Å. Each energy is taken against that layer alone. Whatever the equation names is added to the whole layer. Whether such a layer would form, or last at a process's temperature, isn't tested here.", "the_layer_alone_in_rev-vdW-DF2": {"copies_by_their_bonds": {"Si to 2 Ni and 3 Si": 3}}, "known_errors": ["Against 9 binding energies of H, O and small molecules on Ru, Rh and Ir, derived from measurements, the mean absolute error was 0.33 eV (29% of the mean size) in rev-vdW-DF2, 0.49 (43%) in r²SCAN+rVV10, 0.33 (29%) in optB88-vdW and 0.29 (25%) in RPBE. In rev-vdW-DF2, all of them were too strong. RPBE's error is mostly that of NH₃ and two alkanes, which it binds too weakly or not at all. In rev-vdW-DF2, 7 differences between them of over 0.2 eV (0.61 on average) were 25% off, and 100% had the right sign. So rev-vdW-DF2 missed our pass mark (0.2 eV and 25%, with differences under 50% off and 85% right in sign). Trends between faces are barely tested. No measured case had a halogen, a precursor or a large ligand, or was on Mo or a compound.", "That check is of clean faces. Among spectators only two values were checked, water's binding among O on Ru and CO's barrier to burning among O on Rh (with 0.44 of a layer, against the measured 0.5), and the mean absolute error was 0.18 eV (20% of the mean size) in rev-vdW-DF2, 0.33 (37%) in r²SCAN+rVV10, 0.18 (21%) in optB88-vdW and 0.27 (30%) in RPBE. These are too few for a pass.", "A lower arrangement may exist. A fragment that is no step's reactant has seldom had such a start.", "Of 161 random states and tops on covered faces, a search twice as long from another seed found one lower by over 0.1 eV for 29 (18%), by 1.12 eV at most, and only a higher one for 25. It found one for 1 of the 2 that had none.", "In 14 random cases with no spin in the narrower cells, VASP's r²SCAN+rVV10 gave the saddles' heights over their two ends within 0.008 eV of this program's on average (1.0% of their mean size), and 0.04 eV at worst."], "search": "The learned potential PET-MAD relaxed 112 starts, and then 64 changes to the lowest. Another learned potential relaxed the lowest again, with more starts. DFT relaxed 5 of the proposed structures.", "reaction": "2 HI(g) + SiH4(g) → SiHI2* + 2.5 H2(g)", "its_energy_eV": {"covered": {"rev-vdW-DF2": -2.33, "r²SCAN+rVV10": -2.44, "optB88-vdW": -2.43, "RPBE": -1.54, "range": "0.90 eV, 41% of their mean size (0.11 eV without RPBE)", "signs": "agree"}, "clean": {"rev-vdW-DF2": -2.79, "r²SCAN+rVV10": -2.93, "optB88-vdW": -2.8, "RPBE": -1.67}}, "rise_from_the_clean_face_eV": {"rev-vdW-DF2": 0.45, "r²SCAN+rVV10": 0.49, "optB88-vdW": 0.37, "RPBE": 0.13, "range": "0.36 eV, 100% of their mean size (0.12 eV without RPBE)", "signs": "agree"}, "in_rev-vdW-DF2": {"bonded": "Si to 1 Si", "bonded_on_the_clean_face": "Si to 1 Ni; I to 1 Si", "bonds_to_the_slab_Å": {"Si2–Si(l)": [2.35]}, "own_bonds_Å": {"I1–Si2": 2.47, "Si2–H3": 1.49, "Si2–I4": 2.48}, "bader_charge_e": -0.09, "bader_charges_e": {"I1": -0.48, "Si2": 1.48, "H3": -0.61, "I4": -0.47}, "work_function_eV": {"the_layer_alone": 4.85, "with_it": 4.95}, "wavenumbers_cm-1": "7 13 17 44 49 92 250 345 365 633 673 2124", "structure_Å": "I1 0.00 0.00 4.14; Si2 0.82 1.79 2.65; H3 -0.15 2.93 2.73; I4 3.01 2.68 3.37; Si(l) 1.04 0.79 0.54"}, "doubts": ["Some of these results are doubtful; see the notes after them."], "notes_on_the_results": {"doubts": ["In rev-vdW-DF2 1 of 5 starts of SiHI2* on the clean face didn't stay as they were. The lowest of those became SiI2* + H*, 0.13 eV below the given state, which may be short-lived."]}, "run_times": ["a search for a fragment's layers with the learned potential PET-MAD (111 atoms): 1,681 s on 16 vCPUs (AMD EPYC).", "anneals by molecular dynamics, and relaxations with a learned potential, and not DFT (93 atoms): 109 s on one shared H100.", "relaxations with a learned potential, and not DFT, 2 runs (93 to 97 atoms): 1 to 17 s each on one shared H100.", "rev-vdW-DF2 relaxation of a slab in our DFT code, 7 runs (93 to 97 atoms): 56 to 341 s each on 16 vCPUs (AMD EPYC, Intel Xeon).", "rev-vdW-DF2 single point on a slab in our DFT code, with a search for lower electronic states, 4 runs (93 to 97 atoms): 19 to 881 s each on 16 vCPUs (AMD EPYC, Intel Xeon).", "a search for a fragment's poses with the learned potential PET-MAD (97 atoms): 522 s on 16 vCPUs (AMD EPYC).", "r²SCAN+rVV10 single point on a slab in our DFT code, with a search for lower electronic states, 2 runs (93 to 97 atoms): 116 to 766 s each on 16 vCPUs (AMD EPYC, Intel Xeon).", "optB88-vdW single point on a slab in our DFT code, with a search for lower electronic states, 2 runs (93 to 97 atoms): 39 to 62 s each on 16 vCPUs (AMD EPYC).", "RPBE single point on a slab in our DFT code, with a search for lower electronic states, 2 runs (93 to 97 atoms): 47 to 77 s each on 16 vCPUs (AMD EPYC).", "rev-vdW-DF2 force constants of an adsorbate by finite differences in our DFT code (97 atoms): 408 s on 16 vCPUs (Intel Xeon)."]}